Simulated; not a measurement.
{"formula": "MnPt5Sb", "space_group": "P4/mmm", "property": "optical response and colour of a metal", "method": {"name": "r²SCAN", "program": "dft", "known_error": "In our tests on 21 metals, its reflectance near 633 nm missed the measured one by 4 percentage points in the median, but by 19 to 28 in copper, TiN and AuAl₂, and in an earlier test by 38 in VN."}, "notes": ["The spectrum is that of independent particles, without local fields or spin–orbit coupling. The free electrons' damping isn't calculated, but taken as 0.1 eV. The transitions between bands are smeared by 0.1 eV, and their lifetimes, which would smooth peaks and dips, are left out.", "A reflectance is a flat surface's at normal incidence, and the colour is that of its mirror reflection in daylight. They and ε are means over polarisations. The film is free-standing and has that mean ε, and the sunlight is AM1.5G. The sphere is far smaller than the wavelength, and a value for a range is a mean over photon energy.", "These are the figures of the magnetic order that is given, and can change much with that order. The plasma energy and colour can be far off if the moments are false.", "The lowest plasmon is taken as the first energy at which ε₁ rises through zero with an ε₂ under 2, or under 5 if that zero is sharp. The strongest peak of energy loss can lie far higher. Over 8 eV ε₁ often grazes zero, so the plasmon can be many eV wide, and another zero could have counted. Its energy hasn't been tested against measurement.", "The remaining notes are on the crystal's structure and ground state.", "r²SCAN can give a metal moments that are too large, or that the real one lacks, and can choose the wrong order."], "structure": {"cell": {"a": 3.941, "c": 7.597}, "sites": [["Mn", "1a", 0, 0, 0], ["Pt", "1c", 0.5, 0.5, 0], ["Pt", "4i", 0, 0.5, 0.2574], ["Sb", "1d", 0.5, 0.5, 0.5]], "relaxed_in": "r²SCAN", "starting_structure": "a calculated one, made by putting other elements into a structure from the Materials Project or the Crystallography Open Database and relaxing it with the learned potential PET-OMat"}, "values": {"unscreened_plasma_energy_of_free_electrons_eV": 4.96, "polarisation_of_plasmon_and_onset": "none, as they are those of the mean ε", "lowest_plasmon_eV": 21.86, "interband_onset_eV": null, "reflectance_percent": {"450 nm": 64, "550 nm": 65, "633 nm": 64, "650 nm": 64}, "permittivity_at_633_nm": {"ε1": -5.6, "ε2": 34}, "interband_ε2": {"0.5 eV": 44, "0.75 eV": 42, "1 eV": 35, "1.25 eV": 40, "1.5 eV": 42, "2 eV": 33, "3 eV": 14, "5 eV": 6.1}, "plasmonic_quality_−ε1/ε2_at_633_nm": 0.16, "colour_CIELAB": {"L*": 84, "a*": -1, "b*": 1, "C*": 1}, "sunlight_absorbed_by_an_opaque_piece_percent": 36, "daylight_through_a_10_nm_film_percent": 14, "width_of_hyperbolic_range_eV": 0.0, "absorption_of_a_small_sphere_in_water_um2_per_um3": {"400 to 700 nm": 12, "700 to 1350 nm": 3.5}, "mean_interband_ε2_from_800_to_2500_nm": 41}, "ground_state": {"method": "r²SCAN", "program": "dft", "energy_above_hull_meV_per_atom": 0, "magnetic_order": "ferromagnetic"}, "notes_on_the_results": {"notes": ["The free electrons' plasma energy is 4.96 eV (5.0 across c and 4.9 along c). The mean ε₁ first rises through zero at 0.93 eV, but with an ε₂ of 38 that is too damped to count as a plasmon. The lowest zero that is sharp, or has little loss, is the plasmon at 21.86 eV.", "Up to 8 eV, the mean ε₂ of the transitions between bands has local peaks of 54 at 0.6 eV and 42 at 1.5 eV. It is already over 1 at 0.3 eV, the lowest energy that is looked at, so no onset is given. A clear window, in which it stays under 1 just above the plasmon, is looked for only where the plasmon lies under 5 eV.", "At 633 nm, depending on the polarisation, it reflects 63% across c and 68% along c, a contrast of 6 points by the unrounded values.", "The absorption of a small sphere of it in water has no strong, clear peak between 0.5 and 5 eV, but rises to 87 μm² per μm³ by 5 eV. The sphere's plasmon needs ε₁ near −3.5 and a small ε₂.", "From 1.58 eV to 1.67 eV, ε₁ is negative for one polarisation and positive for another. But to count as hyperbolic it has to be larger in size than ε₂ in both, and no such range is 0.05 eV wide. Within that stretch it comes nearest at 1.62 eV, where ε is 1.7 + 37i across c and −2.3 + 51i along c."]}, "run_times": {"this_property": ["r²SCAN single point with independent-particle optics (7 atoms, 784 k-points, 196-point k-mesh for the optics, 129 bands, k·p interpolation between the k-points, spin-polarised): 1.9 min on 4 vCPUs (AMD EPYC)."]}}